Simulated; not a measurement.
{"formula": "Zn2Al5", "space_group": "C2/c", "property": "electric field gradients and quadrupole couplings", "method": {"name": "r²SCAN", "program": "dft", "known_error": "In our tests on 74 crystals, 83 quadrupole couplings of various elements lay typically 10% from the measured ones, and within 25% four times in five, though small ones can be far off."}, "notes": ["The gradients are for atoms at rest. Vzz is the tensor's principal value of largest size. A coupling is the size of eQVzz/h, for the isotope's tabulated quadrupole moment Q (Stone, IAEA, INDC(NDS)-0833, 2021). A site's number counts its element's sites in the structure's order."], "caution": "Some of these results are doubtful; see the notes after them.", "values": {"sites": {"Zn": {"Vzz_1e21_V_per_m2": -1.39, "asymmetry": 0.7, "isotope": "67Zn", "quadrupole_coupling_size_MHz": 4.09, "highest_NQR_line_MHz": 1.14}, "Al1": {"Vzz_1e21_V_per_m2": 0.25, "asymmetry": 0.51, "Vzz_axis": "along b", "isotope": "27Al", "quadrupole_coupling_size_MHz": 0.895, "highest_NQR_line_MHz": 0.257}, "Al2": {"Vzz_1e21_V_per_m2": -0.24, "asymmetry": 0.6, "Vzz_axis": "along its bonds to Al and Zn", "isotope": "27Al", "quadrupole_coupling_size_MHz": 0.852, "highest_NQR_line_MHz": 0.241}, "Al3": {"Vzz_1e21_V_per_m2": -0.99, "asymmetry": 0.28, "Vzz_axis": "at 83° to its shortest bond (to Zn)", "isotope": "27Al", "quadrupole_coupling_size_MHz": 3.52, "highest_NQR_line_MHz": 1.04}}}, "structure": {"cell": {"a": 11.098, "b": 4.766, "c": 8.456, "beta": 92.82}, "sites": [["Zn", "8f", 0.0698, 0.1227, 0.3916], ["Al", "4e", 0, 0.6192, 0.25], ["Al", "8f", 0.1396, 0.3679, 0.0309], ["Al", "8f", 0.2154, 0.1351, 0.6793]], "relaxed_in": "r²SCAN", "starting_structure": "a calculated one from the Alexandria database"}, "ground_state": {"method": "r²SCAN", "program": "dft", "energy_above_hull_meV_per_atom": 81, "magnetic_order": "none"}, "notes_on_the_results": {"notes": ["At Al1, a coarser mesh of k-points changes the gradient by 13%.", "At Al2, a coarser mesh of k-points changes the gradient by 15%.", "By Löwdin's projections, Al1's p orbital along the axis of Vzz holds 0.93 electrons, and the two across it 0.74 each on average; Al2's p orbital along the axis of Vzz holds 0.82 electrons, and the two across it 0.76 each on average; Al3's p orbital along the axis of Vzz holds 0.72 electrons, and the two across it 0.79 each on average. These counts move charge from anions to cations, so they compare only between sites with like neighbours, and to about 0.03 electron. In our tests an imbalance of under 0.2 electron followed the gradient poorly.", "At Zn, a coarser mesh of k-points may change the gradient by up to a quarter, or by 0.04 × 10²¹ V/m² where it is small."]}, "run_times": {"this_property": ["r²SCAN single point with electric field gradients, 2 runs (14 atoms): 9 s (432 k-points) and 16 s (864 k-points) on 16 vCPUs (AMD EPYC).", "r²SCAN single point (14 atoms, 432 k-points): 13 s on 16 vCPUs (AMD EPYC).", "Together these used 10 vCPU-minutes."]}}